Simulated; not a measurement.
{"material": "ScSi", "space_group": "Cmcm (63)", "method": "Plane-wave PAW DFT in our DFT code, on a perfect, fully ordered crystal, which may really be disordered, or stable only at another pressure or temperature. The main method, r²SCAN, relaxed it at 0 K within its space group, and searched its primitive cell for a lower electronic or magnetic state. Its Fermi surface is in r²SCAN, PBEsol, LAK (the meta-GGA of Lebeda, Aschebrock and Kümmel) and HSE06, all from that structure and any moments, with no further search. Spin–orbit coupling is left out unless it's named. The interpolated bands were cut into sheets at a row of energies, for a thermal mean at 295 K, and Chambers's formula was summed over the electrons' semiclassical orbits on them, without magnetic breakdown. Except in any section on phonons, the scattering isn't calculated. Every state is assumed to have either the same mean free path λ or the same relaxation time, whose size then cancels from the weak-field Hall coefficient.", "definitions": "The Hall tensor R is that of E = (R B) × J, and is negative for electrons. Its mean is a third of its trace. The Hall density is 1/|eR|, from that mean, and counts the carriers only for a single round pocket. ρλ is the resistivity times an equal path, and its mean is that of the mean conductivity. The Hall mobility is the size of the mean R over the mean resistivity, so in an anisotropic metal it mixes directions. It's left out where the anisotropy is extreme, or puts it above the mobility for every choice of axes. The ballistic conductance is per area of the named plane. x lies along a, y in the plane of a and b, and z at right angles to both.", "tests": "Our tests, as shares of a Hall tensor's largest component (or of 0.5e-10 m³/C, if that is more), for assumed scattering: in the main method, finer meshes and sheets moved about 4,000 metals' tensors at 0 K by a median 0.3%, about one in 100 by over 10%, and the worst by 56%. Our own sum over the triangles stands in for the orbits where the usual sheets failed, where ρλ differs over tenfold between directions, or where the tensors at 0 and 295 K lie very far apart. In PBEsol, VASP with BoltzTraP2 repeated 131 cells of up to 8 atoms within a median 2.5% for equal paths and 5% for equal times, though a tenth were over about 20% off, and the worst 73%. The finer settings moved the mean transverse magnetoresistance at 100 T nm by a median 0.3% of itself and up to 20%, where it's over 0.001%. HSE06's k-mesh is twice as coarse as the others', and neither it nor the phonons' meshes were tested.", "lab_check": "Our Hall coefficients missed their lab check, which was fixed beforehand for equal paths. In 15 nonmagnetic compounds at room temperature, two of them silicides and none an aluminide, the main method's differed from the measured ones by a median 59%, with one sign wrong, and 5 of 14 elements' signs were wrong too. For equal times the compounds' differed by 57%, with no sign wrong. With the phonons' own scattering they differed by 39%, with no sign wrong, in the 14 that gave a value. Most of the measurements are of films or were read off figures, and three doubtful ones were left out. Other studies of three of our worst misses, which we looked for only afterwards, differ from those used by up to tenfold and lie nearer to ours, so these figures may overstate our errors up to twofold.", "series": ["Crystals in Cmcm with 2 Si and 2 X in the primitive cell: Hall coefficients"], "doubts": ["Some of these results are doubtful; see the notes after them."], "with_the_phonons'_scattering": {"method": "The linearised Boltzmann equation was solved at 295 K, at each functional's own 0 K lattice and without spin–orbit coupling, with harmonic phonons and their couplings from density-functional perturbation theory. It leaves out thermal expansion, anharmonicity, defects and all other scattering. The mean free path is ρλ over the resistivity, averaged over three axes.", "by_method": {"r²SCAN": {"Hall_coefficient_1e-10_m3_C": {"field along a": 0.534, "field along b": 2.49, "field along c": 9.28, "mean": 4.1}, "resistivity_uohm_cm": {"along a": 46.8, "along b": 29.6, "along c": 8.73, "mean": 17.7}, "mean_free_path_nm": 8.97, "Hall_mobility_cm2_V_s": 23.0, "cell_lengths_A": [3.992, 9.891, 3.663]}, "PBEsol": {"Hall_coefficient_1e-10_m3_C": {"field along a": 0.535, "field along b": 2.13, "field along c": 9.04, "mean": 3.9}, "resistivity_uohm_cm": {"along a": 44.0, "along b": 28.1, "along c": 8.43, "mean": 17.0}, "mean_free_path_nm": 9.03, "Hall_mobility_cm2_V_s": 23.0, "cell_lengths_A": [3.947, 9.822, 3.639]}, "RPBE": {"Hall_coefficient_1e-10_m3_C": {"field along a": 0.454, "field along b": 2.29, "field along c": 9.65, "mean": 4.13}, "resistivity_uohm_cm": {"along a": 50.6, "along b": 32.0, "along c": 9.32, "mean": 18.9}, "mean_free_path_nm": 8.43, "Hall_mobility_cm2_V_s": 22.0, "cell_lengths_A": [4.029, 9.987, 3.694]}}, "the_resistivity's_lab_check": "This method missed its lab check. At room temperature the main method differed from the measured phonon-limited resistivities of 10 compounds by a factor of 1.6 on average (7 too low). Studies of one compound can differ by 70%. It differed from 16 less certain values, most of which include defects' resistance, by a factor of 1.9 on average (15 too low)."}, "Hall_coefficient_at_295_K_for_assumed_scattering_1e-10_m3_C": {"r²SCAN": {"equal_mean_free_paths": {"field along a": 0.115, "field along b": 0.178, "field along c": 3.74, "mean": 1.34}, "equal_relaxation_times": {"field along a": 0.459, "field along b": 3.42, "field along c": 8.1, "mean": 3.99}}, "PBEsol": {"equal_mean_free_paths": {"field along a": 0.198, "field along b": 0.084, "field along c": 3.47, "mean": 1.25}, "equal_relaxation_times": {"field along a": 0.572, "field along b": 2.99, "field along c": 7.85, "mean": 3.8}}, "LAK": {"equal_mean_free_paths": {"field along a": 0.247, "field along b": 0.304, "field along c": 3.25, "mean": 1.27}, "equal_relaxation_times": {"field along a": 0.478, "field along b": 3.48, "field along c": 7.57, "mean": 3.84}}, "HSE06": {"equal_mean_free_paths": {"field along a": 0.208, "field along b": 0.172, "field along c": 3.22, "mean": 1.2}, "equal_relaxation_times": {"field along a": 0.371, "field along b": 3.26, "field along c": 7.76, "mean": 3.8}}}, "its_mean_for_equal_paths": {"sign": "All 4 methods with a value have it positive, though they share that assumption.", "range_across_methods_1e-10_m3_C": 0.14, "as_percent_of_their_mean_size": 11.0}, "from_that_mean": {"r²SCAN": {"sign": "as of holes", "Hall_density_1e22_per_cm3": 4.64, "Hall_density_per_atom": 0.839, "Hall_mobility_for_each_nm_of_path_cm2_V_s": 0.899}, "PBEsol": {"sign": "as of holes", "Hall_density_1e22_per_cm3": 4.99, "Hall_density_per_atom": 0.902, "Hall_mobility_for_each_nm_of_path_cm2_V_s": 0.85}, "LAK": {"sign": "as of holes", "Hall_density_1e22_per_cm3": 4.93, "Hall_density_per_atom": 0.891, "Hall_mobility_for_each_nm_of_path_cm2_V_s": 0.851}, "HSE06": {"sign": "as of holes", "Hall_density_1e22_per_cm3": 5.2, "Hall_density_per_atom": 0.94, "Hall_mobility_for_each_nm_of_path_cm2_V_s": 0.809}}, "by_band_in_r²SCAN_for_equal_paths": {"about": "The bands near the Fermi level, upwards in energy, but for those with next to no part. Two that a screw axis sticks together on a face of the zone count as one.", "bands": [{"percent_of_the_conductivity": 0.0, "part_of_the_mean_Hall_coefficient_1e-10_m3_C": 0.006}, {"percent_of_the_conductivity": 100.0, "part_of_the_mean_Hall_coefficient_1e-10_m3_C": 1.34}]}, "magnetoresistance": {"about": "The rise of the resistivity in a field, in % and to no finer than 0.001, for equal paths. It depends only on the field times the path. A mean is over fields and currents along x, y and z. These values have no lab check.", "transverse_mean": {"r²SCAN": {"100 T nm": 0.6, "1000 T nm": 27.0}, "PBEsol": {"100 T nm": 0.59, "1000 T nm": 27.0}, "LAK": {"100 T nm": 0.63, "1000 T nm": 27.0}, "HSE06": {"100 T nm": 0.64, "1000 T nm": 27.0}}, "longitudinal_mean": {"r²SCAN": {"100 T nm": 0.34, "1000 T nm": 15.0}, "PBEsol": {"100 T nm": 0.35, "1000 T nm": 15.0}, "LAK": {"100 T nm": 0.36, "1000 T nm": 15.0}, "HSE06": {"100 T nm": 0.37, "1000 T nm": 15.0}}, "in_r²SCAN_at_100_T_nm": {"field along x": {"current along x": 0.63, "current along y": 0.67, "current along z": 0.1}, "field along y": {"current along x": 1.6, "current along y": 0.34, "current along z": 0.2}, "field along z": {"current along x": 0.67, "current along y": 0.4, "current along z": 0.066}}}, "Fermi_surface": {"r²SCAN": {"rho_lambda_1e-16_ohm_m2": {"along a": 41.6, "along b": 29.8, "along c": 6.99, "mean": 15.0}, "mean_speed_1e5_m_s": 4.91, "ballistic_conductance_1e15_S_m2": {"(001)": 0.819, "(100)": 0.251, "(010)": 0.321, "(110)": 0.269, "(101)": 0.628, "(011)": 0.773, "(111)": 0.609}}, "PBEsol": {"rho_lambda_1e-16_ohm_m2": {"along a": 39.1, "along b": 29.1, "along c": 6.96, "mean": 14.7}, "mean_speed_1e5_m_s": 4.51, "ballistic_conductance_1e15_S_m2": {"(001)": 0.825, "(100)": 0.26, "(010)": 0.327, "(110)": 0.278, "(101)": 0.635, "(011)": 0.778, "(111)": 0.616}}, "LAK": {"rho_lambda_1e-16_ohm_m2": {"along a": 39.5, "along b": 29.4, "along c": 7.03, "mean": 14.9}, "mean_speed_1e5_m_s": 5.17, "ballistic_conductance_1e15_S_m2": {"(001)": 0.818, "(100)": 0.26, "(010)": 0.326, "(110)": 0.278, "(101)": 0.63, "(011)": 0.772, "(111)": 0.61}}, "HSE06": {"rho_lambda_1e-16_ohm_m2": {"along a": 39.0, "along b": 29.5, "along c": 7.01, "mean": 14.8}, "mean_speed_1e5_m_s": 5.92, "ballistic_conductance_1e15_S_m2": {"(001)": 0.82, "(100)": 0.261, "(010)": 0.326, "(110)": 0.279, "(101)": 0.631, "(011)": 0.773, "(111)": 0.612}}}, "at_0_K": {"Hall_coefficient_1e-10_m3_C": {"r²SCAN": {"equal_mean_free_paths": {"field along a": -0.017, "field along b": 0.025, "field along c": 3.61, "mean": 1.21}, "equal_relaxation_times": {"field along a": 0.453, "field along b": 3.33, "field along c": 8.15, "mean": 3.98}}}, "largest_change_of_a_component_with_finer_meshes_and_sheets_in_r²SCAN": {"equal_mean_free_paths": {"1e-10_m3_C": 0.008, "percent_of_the_largest_component": 0.2}, "equal_relaxation_times": {"1e-10_m3_C": 0.015, "percent_of_the_largest_component": 0.2}}}, "copper_calculated_likewise": {"Hall_coefficient_at_295_K_1e-10_m3_C": {"with_the_phonons'_scattering": {"r²SCAN": -0.399, "PBEsol": -0.389, "RPBE": -0.477}, "equal_mean_free_paths": {"r²SCAN": -0.357, "PBEsol": -0.358, "LAK": -0.35, "HSE06": -0.375}, "equal_relaxation_times": {"r²SCAN": -0.452, "PBEsol": -0.453, "LAK": -0.444, "HSE06": -0.472}}, "transverse_magnetoresistance_at_100_T_nm_percent": {"r²SCAN": 0.027, "PBEsol": 0.027, "LAK": 0.027, "HSE06": 0.028}}, "structure_in_r²SCAN": {"conventional_cell": {"lengths_A": [3.9916, 9.8911, 3.6634], "angles_deg": [90.0, 90.0, 90.0]}, "primitive_vectors_A": [[1.9958, -4.9456, 0.0], [1.9958, 4.9456, 0.0], [0.0, 0.0, 3.6634]], "fractional_sites": [["Sc", 0.139, 0.861, 0.75], ["Sc", 0.861, 0.139, 0.25], ["Si", 0.4193, 0.5807, 0.75], ["Si", 0.5807, 0.4193, 0.25]]}, "notes_on_the_results": {"doubts": ["In HSE06 the program warned of a possible lower state, with a gap or unpaired spins, though true metals can get that warning too. None was searched for.", "In r²SCAN its ρλ differs 6-fold between directions, so a polycrystal's Hall coefficient can lie far from this mean."]}, "run_times": ["r²SCAN relaxation of the crystal, with a search for lower electronic states, in our DFT code (4 atoms): 88 s on 16 vCPUs (AMD EPYC).", "r²SCAN Fermi sheets at 295 K, with their orbits in a magnetic field, in our DFT code (4 atoms): 126 s on 16 vCPUs (Intel Xeon).", "r²SCAN Fermi sheets at 0 K, with their orbits in a magnetic field, in our DFT code, 2 runs (4 atoms): 26 to 27 s each on 16 vCPUs (AMD EPYC, Intel Xeon).", "PBEsol Fermi sheets at 295 K, with their orbits in a magnetic field, in our DFT code (4 atoms): 60 s on 16 vCPUs (AMD EPYC).", "LAK Fermi sheets at 295 K, with their orbits in a magnetic field, in our DFT code (4 atoms): 53 s on 16 vCPUs (AMD EPYC).", "HSE06 Fermi sheets at 295 K, with their orbits in a magnetic field, in our DFT code (4 atoms): 121 s on 16 vCPUs (Intel Xeon).", "r²SCAN phonons and their Hall coefficient, in our DFT code (4 atoms): 969 s on 32 vCPUs (Intel Xeon).", "PBEsol relaxation of the crystal, with a search for lower electronic states, in our DFT code (4 atoms): 42 s on 32 vCPUs (AMD EPYC).", "PBEsol phonons and their Hall coefficient, in our DFT code (4 atoms): 348 s on 32 vCPUs (AMD EPYC).", "RPBE relaxation of the crystal, with a search for lower electronic states, in our DFT code (4 atoms): 65 s on 32 vCPUs (AMD EPYC).", "RPBE phonons and their Hall coefficient, in our DFT code (4 atoms): 833 s on 32 vCPUs (Intel Xeon)."]}